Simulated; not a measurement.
{"material": "amorphous InTaO₄ on GaN", "family": "amorphous insulators on GaN and silicon carbide", "design": {"channel": "GaN", "host": "In", "guest": "Ta", "share": 0.5, "nitrogen": 0}, "what": "one periodic stack of amorphous InTaO₄ and GaN(0001), with two interfaces", "formula": "Ga120In18Ta18H18N120O81", "method": "Quenched from the melt with the learned potential PET-MAD, and partly relaxed in r²SCAN with the channel's inner planes held. The barriers use this stack's line-up, HSE06 edges for the channel, and dielectric-dependent PBE0 edges for the vibrating glass. The channel is two mirrored halves, whose backs are capped with hydrogen and face each other across a gap.", "check_against_measurements": {"summary": "Barriers for holes were compared with 18 photoemission values from three groups, mostly of simple oxides on GaN. A change of insulator within one group's values was 0.63 eV off, against 1.03 eV for predicting no change, but among the metal oxides alone it was hardly better than predicting no change. Barriers for electrons failed the same check (1.6 eV off, no better than no change), and oxynitrides, the interface's own dipole and the other properties are unchecked.", "properties": {"barrier for holes": {"bar": "missed, with an error in a change of 0.63 eV, where 0.5 was allowed and predicting no change gives 1.03", "least_change_taken_as_resolved": "0.65 eV"}}, "failed": {"barrier for electrons": "an error in a change of 1.63 eV, against a bar of 0.50 and 1.60 for predicting no change"}}, "known_limit": "Against 12 measured cases on GaN and SiC, ten of this method's conduction edges were within about 0.8 eV, as often high as low. MgO's was about 3 eV too low, and that of an oxide of Al and Ti 1.5 eV too high. So a change in the barrier for electrons between insulators was no better than predicting none.", "caveats": ["By our own rule, a cell is partly crystallised if its cations' strongest Bragg peak is over half a perfect crystal's. Glassy ones have 0.15 to 0.4 of it, and some lie between.", "The hybrid's gaps of these glasses can miss those of real films by about 2 eV either way. Silica's is 9.9 eV against a measured 8.9 (Afanas'ev and Stesmans, 2000), and MgO's barriers on GaN are 2.3 eV for holes and 0.1 for electrons, against a measured 1.2 and 2.8 (Supardan and colleagues, 2019)."], "against_photoemission": "This very pair wasn't compared. In the check's Ta₂O₅ on GaN, the insulator's conduction edge over the channel's valence edge is 0.78 eV above one group's measured value, and the barrier for holes is 0.44 eV above one group's measured value. This design may miss by another amount.", "quench_ps": 13.8, "partly_crystallised": false, "strongest_bragg_peak_of_the_cations": 0.24, "barriers_ev": {"electrons": 0.533, "holes": 1.027}, "r2scan_gap_at_one_k_point_ev": 2.412, "largest_force_left_ev_angstrom": 0.199, "structure_from_learned_potential": {"lattice_angstrom": [[9.567, 5.524, 0.0], [-9.567, 5.524, 0.0], [0.0, 0.0, 45.716]], "sites_fractional": [["Ga", 0.9972, 0.5031, 0.6165], ["Ga", 0.1589, 0.8309, 0.6148], ["Ga", 0.9965, 0.9976, 0.6137], ["Ga", 0.1636, 0.334, 0.6119], ["Ga", 0.3288, 0.6701, 0.6145], ["Ga", 0.3249, 0.164, 0.6109], ["Ga", 0.495, 0.4966, 0.6125], ["Ga", 0.6583, 0.8305, 0.6125], ["Ga", 0.4956, 0.9992, 0.6139], ["Ga", 0.6609, 0.3295, 0.613], ["Ga", 0.8239, 0.6656, 0.6174], ["Ga", 0.8276, 0.1632, 0.613], ["N", 0.1608, 0.6665, 0.5998], ["N", 0.3271, 0.9967, 0.6003], ["N", 0.1591, 0.1655, 0.5981], ["N", 0.3307, 0.5032, 0.6], ["N", 0.4928, 0.8331, 0.5988], ["N", 0.4948, 0.3301, 0.5988], ["N", 0.6612, 0.6638, 0.6001], ["N", 0.8292, 0.9965, 0.5994], ["N", 0.6628, 0.1648, 0.5992], ["N", 0.8288, 0.5012, 0.6019], ["N", 0.9914, 0.8278, 0.6007], ["N", 0.9948, 0.3347, 0.601], ["Ga", 0.1658, 0.6666, 0.5575], ["Ga", 0.3326, 0.9987, 0.5571], ["Ga", 0.1652, 0.1662, 0.5561], ["Ga", 0.3333, 0.5012, 0.557], ["Ga", 0.4987, 0.8332, 0.5567], ["Ga", 0.4998, 0.333, 0.5564], ["Ga", 0.667, 0.6665, 0.5573], ["Ga", 0.8332, 0.9996, 0.557], ["Ga", 0.6661, 0.1662, 0.5568], ["Ga", 0.8336, 0.5011, 0.5582], ["Ga", 0.9987, 0.8321, 0.5577], ["Ga", 0.999, 0.3341, 0.5575], ["N", 0.0, 0.5, 0.5429], ["N", 0.1667, 0.8333, 0.5429], ["N", 0.0, 0.0, 0.5429], ["N", 0.1667, 0.3333, 0.5429], ["N", 0.3333, 0.6667, 0.5429], ["N", 0.3333, 0.1667, 0.5429], ["N", 0.5, 0.5, 0.5429], ["N", 0.6667, 0.8333, 0.5429], ["N", 0.5, 0.0, 0.5429], ["N", 0.6667, 0.3333, 0.5429], ["N", 0.8333, 0.6667, 0.5429], ["N", 0.8333, 0.1667, 0.5429], ["Ga", 0.0, 0.5, 0.5001], ["Ga", 0.1667, 0.8333, 0.5001], ["Ga", 0.0, 0.0, 0.5001], ["Ga", 0.1667, 0.3333, 0.5001], ["Ga", 0.3333, 0.6667, 0.5001], ["Ga", 0.3333, 0.1667, 0.5001], ["Ga", 0.5, 0.5, 0.5001], ["Ga", 0.6667, 0.8333, 0.5001], ["Ga", 0.5, 0.0, 0.5001], ["Ga", 0.6667, 0.3333, 0.5001], ["Ga", 0.8333, 0.6667, 0.5001], ["Ga", 0.8333, 0.1667, 0.5001], ["N", 0.1667, 0.6667, 0.4861], ["N", 0.3333, 1.0, 0.4861], ["N", 0.1667, 0.1667, 0.4861], ["N", 0.3333, 0.5, 0.4861], ["N", 0.5, 0.8333, 0.4861], ["N", 0.5, 0.3333, 0.4861], ["N", 0.6667, 0.6667, 0.4861], ["N", 0.8333, 1.0, 0.4861], ["N", 0.6667, 0.1667, 0.4861], ["N", 0.8333, 0.5, 0.4861], ["N", 0.0, 0.8333, 0.4861], ["N", 1.0, 0.3333, 0.4861], ["Ga", 0.1667, 0.6667, 0.4433], ["Ga", 0.3333, 1.0, 0.4433], ["Ga", 0.1667, 0.1667, 0.4433], ["Ga", 0.3333, 0.5, 0.4433], ["Ga", 0.5, 0.8333, 0.4433], ["Ga", 0.5, 0.3333, 0.4433], ["Ga", 0.6667, 0.6667, 0.4433], ["Ga", 0.8333, 1.0, 0.4433], ["Ga", 0.6667, 0.1667, 0.4433], ["Ga", 0.8333, 0.5, 0.4433], ["Ga", 0.0, 0.8333, 0.4433], ["Ga", 1.0, 0.3333, 0.4433], ["N", 0.0, 0.5, 0.4293], ["N", 0.1667, 0.8333, 0.4293], ["N", 0.0, 0.0, 0.4293], ["N", 0.1667, 0.3333, 0.4293], ["N", 0.3333, 0.6667, 0.4293], ["N", 0.3333, 0.1667, 0.4293], ["N", 0.5, 0.5, 0.4293], ["N", 0.6667, 0.8333, 0.4293], ["N", 0.5, 0.0, 0.4293], ["N", 0.6667, 0.3333, 0.4293], ["N", 0.8333, 0.6667, 0.4293], ["N", 0.8333, 0.1667, 0.4293], ["Ga", 0.0, 0.5, 0.3865], ["Ga", 0.1667, 0.8333, 0.3865], ["Ga", 0.0, 0.0, 0.3865], ["Ga", 0.1667, 0.3333, 0.3865], ["Ga", 0.3333, 0.6667, 0.3865], ["Ga", 0.3333, 0.1667, 0.3865], ["Ga", 0.5, 0.5, 0.3865], ["Ga", 0.6667, 0.8333, 0.3865], ["Ga", 0.5, 0.0, 0.3865], ["Ga", 0.6667, 0.3333, 0.3865], ["Ga", 0.8333, 0.6667, 0.3865], ["Ga", 0.8333, 0.1667, 0.3865], ["N", 0.1667, 0.6667, 0.3725], ["N", 0.3333, 1.0, 0.3725], ["N", 0.1667, 0.1667, 0.3725], ["N", 0.3333, 0.5, 0.3725], ["N", 0.5, 0.8333, 0.3725], ["N", 0.5, 0.3333, 0.3725], ["N", 0.6667, 0.6667, 0.3725], ["N", 0.8333, 1.0, 0.3725], ["N", 0.6667, 0.1667, 0.3725], ["N", 0.8333, 0.5, 0.3725], ["N", 0.0, 0.8333, 0.3725], ["N", 1.0, 0.3333, 0.3725], ["H", 0.3333, 1.0, 0.3502], ["H", 0.1667, 0.1667, 0.3502], ["H", 0.3333, 0.5, 0.3502], ["H", 0.5, 0.8333, 0.3502], ["H", 0.6667, 0.6667, 0.3502], ["H", 0.6667, 0.1667, 0.3502], ["H", 0.8333, 0.5, 0.3502], ["H", 0.0, 0.8333, 0.3502], ["H", 1.0, 0.3333, 0.3502], ["Ga", 0.0018, 0.5018, 0.0019], ["Ga", 0.1674, 0.8316, 0.0005], ["Ga", 0.0012, 0.9985, 0.9988], ["Ga", 0.1655, 0.3386, 0.9974], ["Ga", 0.3346, 0.6685, 0.0011], ["Ga", 0.3403, 0.1645, 0.9995], ["Ga", 0.5052, 0.5017, 0.9987], ["Ga", 0.6718, 0.8284, 0.0007], ["Ga", 0.5031, 0.0003, 0.0022], ["Ga", 0.6707, 0.3346, 0.002], ["Ga", 0.835, 0.665, 0.9996], ["Ga", 0.833, 0.1641, 0.9991], ["N", 0.1684, 0.6673, 0.0153], ["N", 0.3333, 0.9962, 0.0149], ["N", 0.1708, 0.1702, 0.0108], ["N", 0.3357, 0.4993, 0.0126], ["N", 0.5042, 0.8318, 0.014], ["N", 0.5023, 0.3351, 0.0139], ["N", 0.6698, 0.663, 0.0147], ["N", 0.8365, 0.9998, 0.0139], ["N", 0.6708, 0.1682, 0.0152], ["N", 0.8354, 0.5018, 0.0148], ["N", 0.9998, 0.8324, 0.0141], ["N", 0.9986, 0.3316, 0.0139], ["Ga", 0.167, 0.6672, 0.0573], ["Ga", 0.333, 0.9993, 0.0571], ["Ga", 0.1672, 0.1674, 0.0554], ["Ga", 0.3337, 0.4993, 0.056], ["Ga", 0.5008, 0.8329, 0.0568], ["Ga", 0.5002, 0.334, 0.0566], ["Ga", 0.6672, 0.6659, 0.0569], ["Ga", 0.834, 0.0001, 0.0564], ["Ga", 0.668, 0.1671, 0.0573], ["Ga", 0.8337, 0.5009, 0.0572], ["Ga", 0.9996, 0.8331, 0.0565], ["Ga", 0.9997, 0.3325, 0.0565], ["N", 0.0, 0.5, 0.0708], ["N", 0.1667, 0.8333, 0.0708], ["N", 0.0, 0.0, 0.0708], ["N", 0.1667, 0.3333, 0.0708], ["N", 0.3333, 0.6667, 0.0708], ["N", 0.3333, 0.1667, 0.0708], ["N", 0.5, 0.5, 0.0708], ["N", 0.6667, 0.8333, 0.0708], ["N", 0.5, 0.0, 0.0708], ["N", 0.6667, 0.3333, 0.0708], ["N", 0.8333, 0.6667, 0.0708], ["N", 0.8333, 0.1667, 0.0708], ["Ga", 0.0, 0.5, 0.1136], ["Ga", 0.1667, 0.8333, 0.1136], ["Ga", 0.0, 0.0, 0.1136], ["Ga", 0.1667, 0.3333, 0.1136], ["Ga", 0.3333, 0.6667, 0.1136], ["Ga", 0.3333, 0.1667, 0.1136], ["Ga", 0.5, 0.5, 0.1136], ["Ga", 0.6667, 0.8333, 0.1136], ["Ga", 0.5, 0.0, 0.1136], ["Ga", 0.6667, 0.3333, 0.1136], ["Ga", 0.8333, 0.6667, 0.1136], ["Ga", 0.8333, 0.1667, 0.1136], ["N", 0.1667, 0.6667, 0.1276], ["N", 0.3333, 1.0, 0.1276], ["N", 0.1667, 0.1667, 0.1276], ["N", 0.3333, 0.5, 0.1276], ["N", 0.5, 0.8333, 0.1276], ["N", 0.5, 0.3333, 0.1276], ["N", 0.6667, 0.6667, 0.1276], ["N", 0.8333, 1.0, 0.1276], ["N", 0.6667, 0.1667, 0.1276], ["N", 0.8333, 0.5, 0.1276], ["N", 0.0, 0.8333, 0.1276], ["N", 1.0, 0.3333, 0.1276], ["Ga", 0.1667, 0.6667, 0.1704], ["Ga", 0.3333, 1.0, 0.1704], ["Ga", 0.1667, 0.1667, 0.1704], ["Ga", 0.3333, 0.5, 0.1704], ["Ga", 0.5, 0.8333, 0.1704], ["Ga", 0.5, 0.3333, 0.1704], ["Ga", 0.6667, 0.6667, 0.1704], ["Ga", 0.8333, 1.0, 0.1704], ["Ga", 0.6667, 0.1667, 0.1704], ["Ga", 0.8333, 0.5, 0.1704], ["Ga", 0.0, 0.8333, 0.1704], ["Ga", 1.0, 0.3333, 0.1704], ["N", 0.0, 0.5, 0.1844], ["N", 0.1667, 0.8333, 0.1844], ["N", 0.0, 0.0, 0.1844], ["N", 0.1667, 0.3333, 0.1844], ["N", 0.3333, 0.6667, 0.1844], ["N", 0.3333, 0.1667, 0.1844], ["N", 0.5, 0.5, 0.1844], ["N", 0.6667, 0.8333, 0.1844], ["N", 0.5, 0.0, 0.1844], ["N", 0.6667, 0.3333, 0.1844], ["N", 0.8333, 0.6667, 0.1844], ["N", 0.8333, 0.1667, 0.1844], ["Ga", 0.0, 0.5, 0.2272], ["Ga", 0.1667, 0.8333, 0.2272], ["Ga", 0.0, 0.0, 0.2272], ["Ga", 0.1667, 0.3333, 0.2272], ["Ga", 0.3333, 0.6667, 0.2272], ["Ga", 0.3333, 0.1667, 0.2272], ["Ga", 0.5, 0.5, 0.2272], ["Ga", 0.6667, 0.8333, 0.2272], ["Ga", 0.5, 0.0, 0.2272], ["Ga", 0.6667, 0.3333, 0.2272], ["Ga", 0.8333, 0.6667, 0.2272], ["Ga", 0.8333, 0.1667, 0.2272], ["N", 0.1667, 0.6667, 0.2412], ["N", 0.3333, 1.0, 0.2412], ["N", 0.1667, 0.1667, 0.2412], ["N", 0.3333, 0.5, 0.2412], ["N", 0.5, 0.8333, 0.2412], ["N", 0.5, 0.3333, 0.2412], ["N", 0.6667, 0.6667, 0.2412], ["N", 0.8333, 1.0, 0.2412], ["N", 0.6667, 0.1667, 0.2412], ["N", 0.8333, 0.5, 0.2412], ["N", 0.0, 0.8333, 0.2412], ["N", 1.0, 0.3333, 0.2412], ["H", 0.3333, 1.0, 0.2636], ["H", 0.1667, 0.1667, 0.2636], ["H", 0.3333, 0.5, 0.2636], ["H", 0.5, 0.8333, 0.2636], ["H", 0.6667, 0.6667, 0.2636], ["H", 0.6667, 0.1667, 0.2636], ["H", 0.8333, 0.5, 0.2636], ["H", 0.0, 0.8333, 0.2636], ["H", 1.0, 0.3333, 0.2636], ["O", 0.9969, 0.6551, 0.9128], ["O", 0.521, 0.8053, 0.861], ["O", 0.8905, 0.7748, 0.8282], ["Ta", 0.3429, 0.4953, 0.8094], ["In", 0.8958, 0.5916, 0.8217], ["Ta", 0.1733, 0.5427, 0.9342], ["O", 0.2107, 0.7817, 0.7649], ["O", 0.9061, 0.0902, 0.7391], ["Ta", 0.1692, 0.6752, 0.6791], ["O", 0.6454, 0.3122, 0.6528], ["O", 0.2621, 0.6847, 0.8992], ["O", 0.1637, 0.4607, 0.8069], ["In", 0.4104, 0.8984, 0.7401], ["In", 0.9584, 0.9881, 0.8835], ["O", 0.7226, 0.3082, 0.9098], ["O", 0.803, 0.1598, 0.7914], ["O", 0.4789, 0.4644, 0.653], ["Ta", 0.7026, 0.2163, 0.8163], ["O", 0.4037, 0.5564, 0.7677], ["O", 0.7146, 0.5188, 0.9119], ["O", 0.7305, 0.498, 0.8524], ["O", 0.2752, 0.4765, 0.912], ["O", 0.5478, 0.8743, 0.7102], ["O", 0.0843, 0.985, 0.7134], ["In", 0.3254, 0.3225, 0.8994], ["O", 0.1995, 0.5894, 0.7119], ["O", 0.662, 0.2276, 0.8586], ["In", 0.9764, 0.2227, 0.9265], ["In", 0.6588, 0.9557, 0.9371], ["In", 0.9812, 0.1472, 0.6768], ["O", 0.3068, 0.6861, 0.6542], ["O", 0.285, 0.1983, 0.7489], ["O", 0.5582, 0.8911, 0.7691], ["O", 0.6898, 0.8108, 0.9612], ["O", 0.8274, 0.1383, 0.9588], ["O", 0.5403, 0.0216, 0.9631], ["Ta", 0.4144, 0.6469, 0.8844], ["Ta", 0.5788, 0.8392, 0.8089], ["In", 0.2535, 0.0082, 0.6839], ["O", 0.5823, 0.0131, 0.8256], ["O", 0.2985, 0.1635, 0.6509], ["O", 0.5377, 0.5269, 0.9588], ["Ta", 0.8561, 0.4821, 0.9307], ["O", 0.9001, 0.6538, 0.7753], ["In", 0.6275, 0.5764, 0.6898], ["O", 0.7484, 0.8379, 0.7824], ["O", 0.5435, 0.0368, 0.9103], ["O", 0.8714, 0.3964, 0.8154], ["O", 0.5771, 0.2571, 0.8016], ["O", 0.8325, 0.8048, 0.9122], ["O", 0.8095, 0.9551, 0.6925], ["O", 0.8161, 0.1369, 0.6533], ["O", 0.8092, 0.0508, 0.8985], ["Ta", 0.0856, 0.1172, 0.7443], ["O", 0.4303, 0.2921, 0.8624], ["O", 0.8396, 0.6551, 0.9572], ["O", 0.0982, 0.6945, 0.8372], ["Ta", 0.6503, 0.6516, 0.9291], ["O", 0.4905, 0.116, 0.7443], ["O", 0.1249, 0.3035, 0.758], ["O", 0.5176, 0.5424, 0.896], ["O", 0.4162, 0.2181, 0.6964], ["O", 0.9851, 0.4144, 0.9144], ["Ta", 0.5479, 0.178, 0.9382], ["O", 0.0374, 0.0152, 0.7803], ["In", 0.2809, 0.1347, 0.8342], ["Ta", 0.0068, 0.8309, 0.9369], ["Ta", 0.3211, 0.3217, 0.6754], ["In", 0.7201, 0.9083, 0.7381], ["O", 0.6862, 0.1532, 0.7002], ["O", 0.3176, 0.0538, 0.7959], ["O", 0.3, 0.6613, 0.9616], ["O", 0.6964, 0.4421, 0.7066], ["Ta", 0.6211, 0.3634, 0.8784], ["Ta", 0.0279, 0.6555, 0.7484], ["O", 0.6986, 0.3386, 0.9613], ["O", 0.3324, 0.3213, 0.8083], ["O", 0.5512, 0.7543, 0.9164], ["O", 0.1368, 0.3694, 0.958], ["In", 0.9875, 0.3392, 0.7829], ["O", 0.021, 0.5352, 0.6565], ["O", 0.512, 0.0084, 0.6544], ["O", 0.0551, 0.0528, 0.8417], ["O", 0.3822, 0.7445, 0.811], ["O", 0.143, 0.8278, 0.9606], ["O", 0.5594, 0.4079, 0.7615], ["O", 0.3462, 0.5217, 0.8529], ["O", 0.0023, 0.5214, 0.9617], ["In", 0.6278, 0.6126, 0.7678], ["O", 0.0026, 0.9742, 0.9585], ["O", 0.4142, 0.47, 0.7046], ["O", 0.7669, 0.9445, 0.834], ["O", 0.5539, 0.6491, 0.8121], ["O", 0.1754, 0.3269, 0.6524], ["In", 0.9249, 0.8345, 0.6863], ["O", 0.1108, 0.1848, 0.9019], ["Ta", 0.4405, 0.2174, 0.7689], ["In", 0.2686, 0.849, 0.8119], ["In", 0.6324, 0.0211, 0.8714], ["O", 0.4021, 0.1567, 0.9627], ["O", 0.1032, 0.9216, 0.9014], ["In", 0.1606, 0.7882, 0.8782], ["O", 0.4737, 0.2669, 0.9135], ["O", 0.0046, 0.6951, 0.7091], ["O", 0.9892, 0.4762, 0.7522], ["O", 0.2904, 0.863, 0.7028], ["O", 0.1586, 0.2491, 0.7037], ["O", 0.1459, 0.8291, 0.656], ["O", 0.013, 0.9993, 0.6538], ["In", 0.2664, 0.4698, 0.7332], ["Ta", 0.906, 0.9298, 0.8124], ["O", 0.7923, 0.6755, 0.6585], ["Ta", 0.6423, 0.975, 0.6756], ["Ta", 0.6112, 0.2665, 0.6914], ["O", 0.2944, 0.9612, 0.8521], ["O", 0.7066, 0.7117, 0.7263], ["O", 0.6204, 0.8275, 0.6514]]}, "structure_after_r2scan": {"lattice_angstrom": [[9.567, 5.524, 0.0], [-9.567, 5.524, 0.0], [0.0, 0.0, 45.716]], "sites_fractional": [["Ga", 0.0004, 0.5038, 0.617], ["Ga", 0.1629, 0.8314, 0.6142], ["Ga", 0.9989, 0.9963, 0.6144], ["Ga", 0.1654, 0.3338, 0.6118], ["Ga", 0.3317, 0.6696, 0.6144], ["Ga", 0.3273, 0.1652, 0.6105], ["Ga", 0.4977, 0.4975, 0.6121], ["Ga", 0.6624, 0.8317, 0.6126], ["Ga", 0.4986, 0.9998, 0.6138], ["Ga", 0.6618, 0.329, 0.6149], ["Ga", 0.8271, 0.6665, 0.618], ["Ga", 0.8304, 0.1636, 0.6124], ["N", 0.1641, 0.6664, 0.5999], ["N", 0.3306, 0.998, 0.6001], ["N", 0.1596, 0.1646, 0.5981], ["N", 0.3327, 0.503, 0.5998], ["N", 0.496, 0.8333, 0.5991], ["N", 0.4982, 0.331, 0.5989], ["N", 0.6646, 0.6648, 0.6002], ["N", 0.8328, 0.9968, 0.5993], ["N", 0.6649, 0.1663, 0.5995], ["N", 0.8304, 0.5005, 0.6028], ["N", 0.9943, 0.8277, 0.6009], ["N", 0.9973, 0.336, 0.6008], ["Ga", 0.1662, 0.6664, 0.5575], ["Ga", 0.3331, 0.9989, 0.5571], ["Ga", 0.1648, 0.1659, 0.5562], ["Ga", 0.3335, 0.5012, 0.5569], ["Ga", 0.4991, 0.8333, 0.5569], ["Ga", 0.5005, 0.3332, 0.5566], ["Ga", 0.6675, 0.6668, 0.5573], ["Ga", 0.8338, 0.9995, 0.5569], ["Ga", 0.6662, 0.1667, 0.557], ["Ga", 0.8334, 0.5008, 0.5587], ["Ga", 0.9987, 0.8321, 0.5578], ["Ga", 0.9994, 0.3345, 0.5575], ["N", 0.0, 0.5, 0.5429], ["N", 0.1667, 0.8333, 0.5429], ["N", 0.0, 0.0, 0.5429], ["N", 0.1667, 0.3333, 0.5429], ["N", 0.3333, 0.6667, 0.5429], ["N", 0.3333, 0.1667, 0.5429], ["N", 0.5, 0.5, 0.5429], ["N", 0.6667, 0.8333, 0.5429], ["N", 0.5, 0.0, 0.5429], ["N", 0.6667, 0.3333, 0.5429], ["N", 0.8333, 0.6667, 0.5429], ["N", 0.8333, 0.1667, 0.5429], ["Ga", 0.0, 0.5, 0.5001], ["Ga", 0.1667, 0.8333, 0.5001], ["Ga", 0.0, 0.0, 0.5001], ["Ga", 0.1667, 0.3333, 0.5001], ["Ga", 0.3333, 0.6667, 0.5001], ["Ga", 0.3333, 0.1667, 0.5001], ["Ga", 0.5, 0.5, 0.5001], ["Ga", 0.6667, 0.8333, 0.5001], ["Ga", 0.5, 0.0, 0.5001], ["Ga", 0.6667, 0.3333, 0.5001], ["Ga", 0.8333, 0.6667, 0.5001], ["Ga", 0.8333, 0.1667, 0.5001], ["N", 0.1667, 0.6667, 0.4861], ["N", 0.3333, 1.0, 0.4861], ["N", 0.1667, 0.1667, 0.4861], ["N", 0.3333, 0.5, 0.4861], ["N", 0.5, 0.8333, 0.4861], ["N", 0.5, 0.3333, 0.4861], ["N", 0.6667, 0.6667, 0.4861], ["N", 0.8333, 1.0, 0.4861], ["N", 0.6667, 0.1667, 0.4861], ["N", 0.8333, 0.5, 0.4861], ["N", 0.0, 0.8333, 0.4861], ["N", 1.0, 0.3333, 0.4861], ["Ga", 0.1667, 0.6667, 0.4433], ["Ga", 0.3333, 1.0, 0.4433], ["Ga", 0.1667, 0.1667, 0.4433], ["Ga", 0.3333, 0.5, 0.4433], ["Ga", 0.5, 0.8333, 0.4433], ["Ga", 0.5, 0.3333, 0.4433], ["Ga", 0.6667, 0.6667, 0.4433], ["Ga", 0.8333, 1.0, 0.4433], ["Ga", 0.6667, 0.1667, 0.4433], ["Ga", 0.8333, 0.5, 0.4433], ["Ga", 0.0, 0.8333, 0.4433], ["Ga", 1.0, 0.3333, 0.4433], ["N", 0.0, 0.5, 0.4293], ["N", 0.1667, 0.8333, 0.4293], ["N", 0.0, 0.0, 0.4293], ["N", 0.1667, 0.3333, 0.4293], ["N", 0.3333, 0.6667, 0.4293], ["N", 0.3333, 0.1667, 0.4293], ["N", 0.5, 0.5, 0.4293], ["N", 0.6667, 0.8333, 0.4293], ["N", 0.5, 0.0, 0.4293], ["N", 0.6667, 0.3333, 0.4293], ["N", 0.8333, 0.6667, 0.4293], ["N", 0.8333, 0.1667, 0.4293], ["Ga", 0.0, 0.5, 0.3865], ["Ga", 0.1667, 0.8333, 0.3865], ["Ga", 0.0, 0.0, 0.3865], ["Ga", 0.1667, 0.3333, 0.3865], ["Ga", 0.3333, 0.6667, 0.3865], ["Ga", 0.3333, 0.1667, 0.3865], ["Ga", 0.5, 0.5, 0.3865], ["Ga", 0.6667, 0.8333, 0.3865], ["Ga", 0.5, 0.0, 0.3865], ["Ga", 0.6667, 0.3333, 0.3865], ["Ga", 0.8333, 0.6667, 0.3865], ["Ga", 0.8333, 0.1667, 0.3865], ["N", 0.1667, 0.6667, 0.3725], ["N", 0.3333, 1.0, 0.3725], ["N", 0.1667, 0.1667, 0.3725], ["N", 0.3333, 0.5, 0.3725], ["N", 0.5, 0.8333, 0.3725], ["N", 0.5, 0.3333, 0.3725], ["N", 0.6667, 0.6667, 0.3725], ["N", 0.8333, 1.0, 0.3725], ["N", 0.6667, 0.1667, 0.3725], ["N", 0.8333, 0.5, 0.3725], ["N", 0.0, 0.8333, 0.3725], ["N", 1.0, 0.3333, 0.3725], ["H", 0.3333, 1.0, 0.3502], ["H", 0.1667, 0.1667, 0.3502], ["H", 0.3333, 0.5, 0.3502], ["H", 0.5, 0.8333, 0.3502], ["H", 0.6667, 0.6667, 0.3502], ["H", 0.6667, 0.1667, 0.3502], ["H", 0.8333, 0.5, 0.3502], ["H", 0.0, 0.8333, 0.3502], ["H", 1.0, 0.3333, 0.3502], ["Ga", 0.0026, 0.5028, 0.0016], ["Ga", 0.1685, 0.8329, 0.0003], ["Ga", 0.0025, 0.0001, 0.9987], ["Ga", 0.1667, 0.3404, 0.9974], ["Ga", 0.3356, 0.6696, 0.0011], ["Ga", 0.3415, 0.1664, 0.999], ["Ga", 0.5064, 0.5032, 0.9985], ["Ga", 0.6732, 0.8298, 0.0005], ["Ga", 0.5042, 0.0021, 0.0016], ["Ga", 0.6723, 0.3358, 0.0013], ["Ga", 0.8359, 0.6667, 0.9994], ["Ga", 0.8346, 0.1655, 0.9992], ["N", 0.169, 0.6684, 0.0151], ["N", 0.3347, 0.9981, 0.0144], ["N", 0.1722, 0.1718, 0.0107], ["N", 0.3372, 0.5008, 0.0126], ["N", 0.5056, 0.8337, 0.0137], ["N", 0.5043, 0.3364, 0.0135], ["N", 0.6709, 0.6643, 0.0146], ["N", 0.8377, 0.0009, 0.0138], ["N", 0.6721, 0.1699, 0.0149], ["N", 0.8362, 0.503, 0.0145], ["N", 0.0009, 0.8337, 0.0139], ["N", 0.9999, 0.3333, 0.0138], ["Ga", 0.1669, 0.6673, 0.0572], ["Ga", 0.3331, 0.9996, 0.0569], ["Ga", 0.1674, 0.1677, 0.0553], ["Ga", 0.3338, 0.4995, 0.056], ["Ga", 0.501, 0.8333, 0.0567], ["Ga", 0.5005, 0.3342, 0.0564], ["Ga", 0.6673, 0.6661, 0.0568], ["Ga", 0.8342, 0.0003, 0.0564], ["Ga", 0.6681, 0.1674, 0.0571], ["Ga", 0.8336, 0.5009, 0.057], ["Ga", 0.9996, 0.8332, 0.0565], ["Ga", 0.9997, 0.3328, 0.0565], ["N", 0.0, 0.5, 0.0708], ["N", 0.1667, 0.8333, 0.0708], ["N", 0.0, 0.0, 0.0708], ["N", 0.1667, 0.3333, 0.0708], ["N", 0.3333, 0.6667, 0.0708], ["N", 0.3333, 0.1667, 0.0708], ["N", 0.5, 0.5, 0.0708], ["N", 0.6667, 0.8333, 0.0708], ["N", 0.5, 0.0, 0.0708], ["N", 0.6667, 0.3333, 0.0708], ["N", 0.8333, 0.6667, 0.0708], ["N", 0.8333, 0.1667, 0.0708], ["Ga", 0.0, 0.5, 0.1136], ["Ga", 0.1667, 0.8333, 0.1136], ["Ga", 0.0, 0.0, 0.1136], ["Ga", 0.1667, 0.3333, 0.1136], ["Ga", 0.3333, 0.6667, 0.1136], ["Ga", 0.3333, 0.1667, 0.1136], ["Ga", 0.5, 0.5, 0.1136], ["Ga", 0.6667, 0.8333, 0.1136], ["Ga", 0.5, 0.0, 0.1136], ["Ga", 0.6667, 0.3333, 0.1136], ["Ga", 0.8333, 0.6667, 0.1136], ["Ga", 0.8333, 0.1667, 0.1136], ["N", 0.1667, 0.6667, 0.1276], ["N", 0.3333, 1.0, 0.1276], ["N", 0.1667, 0.1667, 0.1276], ["N", 0.3333, 0.5, 0.1276], ["N", 0.5, 0.8333, 0.1276], ["N", 0.5, 0.3333, 0.1276], ["N", 0.6667, 0.6667, 0.1276], ["N", 0.8333, 1.0, 0.1276], ["N", 0.6667, 0.1667, 0.1276], ["N", 0.8333, 0.5, 0.1276], ["N", 0.0, 0.8333, 0.1276], ["N", 1.0, 0.3333, 0.1276], ["Ga", 0.1667, 0.6667, 0.1704], ["Ga", 0.3333, 1.0, 0.1704], ["Ga", 0.1667, 0.1667, 0.1704], ["Ga", 0.3333, 0.5, 0.1704], ["Ga", 0.5, 0.8333, 0.1704], ["Ga", 0.5, 0.3333, 0.1704], ["Ga", 0.6667, 0.6667, 0.1704], ["Ga", 0.8333, 1.0, 0.1704], ["Ga", 0.6667, 0.1667, 0.1704], ["Ga", 0.8333, 0.5, 0.1704], ["Ga", 0.0, 0.8333, 0.1704], ["Ga", 1.0, 0.3333, 0.1704], ["N", 0.0, 0.5, 0.1844], ["N", 0.1667, 0.8333, 0.1844], ["N", 0.0, 0.0, 0.1844], ["N", 0.1667, 0.3333, 0.1844], ["N", 0.3333, 0.6667, 0.1844], ["N", 0.3333, 0.1667, 0.1844], ["N", 0.5, 0.5, 0.1844], ["N", 0.6667, 0.8333, 0.1844], ["N", 0.5, 0.0, 0.1844], ["N", 0.6667, 0.3333, 0.1844], ["N", 0.8333, 0.6667, 0.1844], ["N", 0.8333, 0.1667, 0.1844], ["Ga", 0.0, 0.5, 0.2272], ["Ga", 0.1667, 0.8333, 0.2272], ["Ga", 0.0, 0.0, 0.2272], ["Ga", 0.1667, 0.3333, 0.2272], ["Ga", 0.3333, 0.6667, 0.2272], ["Ga", 0.3333, 0.1667, 0.2272], ["Ga", 0.5, 0.5, 0.2272], ["Ga", 0.6667, 0.8333, 0.2272], ["Ga", 0.5, 0.0, 0.2272], ["Ga", 0.6667, 0.3333, 0.2272], ["Ga", 0.8333, 0.6667, 0.2272], ["Ga", 0.8333, 0.1667, 0.2272], ["N", 0.1667, 0.6667, 0.2412], ["N", 0.3333, 1.0, 0.2412], ["N", 0.1667, 0.1667, 0.2412], ["N", 0.3333, 0.5, 0.2412], ["N", 0.5, 0.8333, 0.2412], ["N", 0.5, 0.3333, 0.2412], ["N", 0.6667, 0.6667, 0.2412], ["N", 0.8333, 1.0, 0.2412], ["N", 0.6667, 0.1667, 0.2412], ["N", 0.8333, 0.5, 0.2412], ["N", 0.0, 0.8333, 0.2412], ["N", 1.0, 0.3333, 0.2412], ["H", 0.3333, 1.0, 0.2636], ["H", 0.1667, 0.1667, 0.2636], ["H", 0.3333, 0.5, 0.2636], ["H", 0.5, 0.8333, 0.2636], ["H", 0.6667, 0.6667, 0.2636], ["H", 0.6667, 0.1667, 0.2636], ["H", 0.8333, 0.5, 0.2636], ["H", 0.0, 0.8333, 0.2636], ["H", 1.0, 0.3333, 0.2636], ["O", 0.9994, 0.6566, 0.9127], ["O", 0.5178, 0.8177, 0.8631], ["O", 0.9271, 0.7965, 0.8236], ["Ta", 0.3606, 0.517, 0.8097], ["In", 0.9064, 0.6001, 0.8208], ["Ta", 0.1744, 0.549, 0.9343], ["O", 0.2194, 0.7948, 0.7657], ["O", 0.9249, 0.0985, 0.744], ["Ta", 0.1813, 0.6839, 0.6787], ["O", 0.6409, 0.3093, 0.6549], ["O", 0.2629, 0.6913, 0.9], ["O", 0.1924, 0.5026, 0.7997], ["In", 0.4199, 0.903, 0.7386], ["In", 0.9609, 0.994, 0.8838], ["O", 0.7245, 0.3111, 0.9074], ["O", 0.8726, 0.1654, 0.8029], ["O", 0.483, 0.4686, 0.6524], ["Ta", 0.7373, 0.2174, 0.8141], ["O", 0.4438, 0.5765, 0.7676], ["O", 0.718, 0.5228, 0.9111], ["O", 0.7399, 0.5121, 0.8512], ["O", 0.2758, 0.4822, 0.9119], ["O", 0.5567, 0.8741, 0.7102], ["O", 0.0888, 0.9845, 0.7156], ["In", 0.3307, 0.3309, 0.8989], ["O", 0.2157, 0.6145, 0.7148], ["O", 0.6655, 0.2397, 0.854], ["In", 0.9823, 0.2262, 0.9272], ["In", 0.6616, 0.9609, 0.9371], ["In", 0.9908, 0.1533, 0.6753], ["O", 0.317, 0.686, 0.6546], ["O", 0.3102, 0.2074, 0.7505], ["O", 0.5752, 0.9078, 0.7689], ["O", 0.6946, 0.8154, 0.961], ["O", 0.8299, 0.1417, 0.9588], ["O", 0.5405, 0.0261, 0.9625], ["Ta", 0.4166, 0.6555, 0.885], ["Ta", 0.5976, 0.8458, 0.8087], ["In", 0.2463, 0.0114, 0.6834], ["O", 0.6054, 0.0203, 0.8256], ["O", 0.2967, 0.1667, 0.6499], ["O", 0.54, 0.5293, 0.9585], ["Ta", 0.8581, 0.4822, 0.9296], ["O", 0.8991, 0.6541, 0.7726], ["In", 0.633, 0.5715, 0.689], ["O", 0.7641, 0.8472, 0.7818], ["O", 0.5441, 0.0428, 0.9096], ["O", 0.8854, 0.4077, 0.8133], ["O", 0.6481, 0.2175, 0.7816], ["O", 0.8356, 0.8087, 0.912], ["O", 0.8222, 0.9721, 0.6946], ["O", 0.8229, 0.1377, 0.6523], ["O", 0.8131, 0.0584, 0.8984], ["Ta", 0.1091, 0.1324, 0.7444], ["O", 0.4391, 0.3033, 0.8608], ["O", 0.8413, 0.6598, 0.957], ["O", 0.1083, 0.6921, 0.8374], ["Ta", 0.6532, 0.6553, 0.9291], ["O", 0.4993, 0.1268, 0.7345], ["O", 0.1514, 0.3236, 0.7544], ["O", 0.5198, 0.5492, 0.8955], ["O", 0.413, 0.2237, 0.695], ["O", 0.9861, 0.4145, 0.9141], ["Ta", 0.5476, 0.1832, 0.9373], ["O", 0.0688, 0.036, 0.782], ["In", 0.2864, 0.1476, 0.8325], ["Ta", 0.0083, 0.8339, 0.937], ["Ta", 0.3261, 0.326, 0.6753], ["In", 0.7339, 0.9205, 0.7386], ["O", 0.7028, 0.1578, 0.6992], ["O", 0.3732, 0.0901, 0.7971], ["O", 0.3035, 0.6641, 0.9615], ["O", 0.6858, 0.4306, 0.71], ["Ta", 0.628, 0.3726, 0.8762], ["Ta", 0.0382, 0.66, 0.7477], ["O", 0.7001, 0.3415, 0.9601], ["O", 0.3186, 0.3339, 0.8109], ["O", 0.5544, 0.7589, 0.9171], ["O", 0.1394, 0.373, 0.958], ["In", 0.0132, 0.3491, 0.7814], ["O", 0.0323, 0.5401, 0.6568], ["O", 0.5188, 0.008, 0.6543], ["O", 0.0638, 0.0666, 0.8427], ["O", 0.4005, 0.7555, 0.8105], ["O", 0.1444, 0.8283, 0.9603], ["O", 0.5813, 0.4134, 0.7731], ["O", 0.3464, 0.5359, 0.8525], ["O", 0.0022, 0.5221, 0.9614], ["In", 0.6653, 0.6241, 0.7677], ["O", 0.0064, 0.9791, 0.9583], ["O", 0.4218, 0.4777, 0.7042], ["O", 0.7723, 0.9298, 0.8355], ["O", 0.5705, 0.6595, 0.8146], ["O", 0.1758, 0.3292, 0.6523], ["In", 0.916, 0.8352, 0.69], ["O", 0.1162, 0.1894, 0.9021], ["Ta", 0.4727, 0.222, 0.7667], ["In", 0.2781, 0.8494, 0.812], ["In", 0.6381, 0.0338, 0.8715], ["O", 0.4016, 0.1619, 0.9617], ["O", 0.1033, 0.922, 0.901], ["In", 0.1627, 0.7935, 0.8776], ["O", 0.4778, 0.2723, 0.9117], ["O", 0.0106, 0.6972, 0.7091], ["O", 0.994, 0.4794, 0.7516], ["O", 0.2984, 0.874, 0.7018], ["O", 0.1662, 0.2405, 0.7028], ["O", 0.1605, 0.8317, 0.6551], ["O", 0.0139, 0.993, 0.6549], ["In", 0.299, 0.5051, 0.7348], ["Ta", 0.9266, 0.9512, 0.8121], ["O", 0.8006, 0.6764, 0.6592], ["Ta", 0.6506, 0.98, 0.6756], ["Ta", 0.6067, 0.2562, 0.694], ["O", 0.2891, 0.9661, 0.8496], ["O", 0.7284, 0.72, 0.7241], ["O", 0.6393, 0.8349, 0.6519]]}, "definitions": "The barrier for holes is the channel's valence edge less the insulator's, and that for electrons is the insulator's conduction edge less the channel's. By our own rule, the glass's valence edge passes over one filled level for every 20 anions, which in oxides usually puts it 0.2 to 0.7 eV under the highest, and with nitrogen can put it further. Its conduction edge passes over up to as many empty levels that are spread over fewer than ten atoms.", "run_times": ["r²SCAN and HSE06 on the channel's crystal (4 atoms): 11 s on 16 vCPUs (Intel Xeon).", "melt, quench and vibrations of the glass with PET-MAD, 6 runs (108 atoms): 1,815 to 2,124 s each on 4 vCPUs (AMD EPYC).", "r²SCAN relaxation of the glass in the DFT code, 6 runs (108 atoms): 241 to 476 s each on 16 vCPUs (AMD EPYC).", "levels of the glass in the DFT code, once with HSE06 and twice with dielectric-dependent PBE0, 6 runs (108 atoms): 308 to 527 s each on 16 vCPUs (AMD EPYC, Intel Xeon).", "melt and quench of the insulator on the channel with PET-MAD, 10 runs (285 atoms): 1,039 to 3,995 s each on 16 vCPUs (AMD EPYC).", "r²SCAN relaxation of the stack in the DFT code, 10 runs (375 atoms): 354 to 911 s each on 16 vCPUs (AMD EPYC, Intel Xeon)."]}